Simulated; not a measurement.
{"formula": "CuAu6Zn", "space_group": "P4/mmm", "property": "optical response and colour of a metal", "method": {"name": "r²SCAN", "program": "dft", "known_error": "In our tests on 21 metals, its reflectance near 633 nm missed the measured one by 4 percentage points in the median, but by 19 to 28 in copper, TiN and AuAl₂, and in an earlier test by 38 in VN."}, "notes": ["The spectrum is that of independent particles, without local fields or spin–orbit coupling. The free electrons' damping isn't calculated, but taken as 0.1 eV. The transitions between bands are smeared by 0.1 eV, and their lifetimes, which would smooth peaks and dips, are left out.", "A reflectance is a flat surface's at normal incidence, and the colour is that of its mirror reflection in daylight. They and ε are means over polarisations. The film is free-standing and has that mean ε, and the sunlight is AM1.5G. The sphere is far smaller than the wavelength, and a value for a range is a mean over photon energy. The dip is the lowest clear local minimum from 390 to 750 nm, and its place is only rough.", "r²SCAN puts the filled d bands of Au too high, so any transitions from them begin too low, in a true metal by some tenths of an eV.", "The lowest plasmon is taken as the first energy at which ε₁ rises through zero with an ε₂ under 2, or under 5 if that zero is sharp."], "values": {"unscreened_plasma_energy_of_free_electrons_eV": 7.49, "polarisation_of_plasmon_and_onset": "none, as they are those of the mean ε", "lowest_plasmon_eV": null, "interband_onset_eV": null, "reflectance_percent": {"450 nm": 46, "550 nm": 59, "633 nm": 84, "650 nm": 86}, "permittivity_at_633_nm": {"ε1": -12, "ε2": 3.9}, "dip_in_reflectance": {"wavelength_nm": 500, "reflectance_percent": 40}, "interband_ε2": {"0.5 eV": 125, "0.75 eV": 31, "1 eV": 13, "1.25 eV": 8.1, "1.5 eV": 5.8, "2 eV": 3.3, "3 eV": 9.9, "5 eV": 4.7}, "plasmonic_quality_−ε1/ε2_at_633_nm": 3.0, "colour_CIELAB": {"L*": 83, "a*": 17, "b*": 16, "C*": 23}, "sunlight_absorbed_by_an_opaque_piece_percent": 22, "daylight_through_a_10_nm_film_percent": 55, "width_of_hyperbolic_range_eV": 0.0, "absorption_of_a_small_sphere_in_water_um2_per_um3": {"400 to 700 nm": 28, "700 to 1350 nm": 1.4}, "mean_interband_ε2_from_800_to_2500_nm": 26}, "structure": {"cell": {"a": 5.713, "c": 4.014}, "sites": [["Cu", "1a", 0, 0, 0], ["Au", "2f", 0, 0.5, 0], ["Au", "4k", 0.2488, 0.2488, 0.5], ["Zn", "1c", 0.5, 0.5, 0]], "relaxed_in": "r²SCAN", "starting_structure": "a calculated one from the Alexandria database"}, "ground_state": {"method": "r²SCAN", "program": "dft", "energy_above_hull_meV_per_atom": 18, "magnetic_order": "none"}, "notes_on_the_results": {"notes": ["The mean ε₁ first rises through zero at 5.56 eV, but with an ε₂ of 4.5 that is too damped to count as a plasmon. With such a loss a zero counts only if its width is under a fifth of its energy, and this one's width is more than that energy. The mean ε has no plasmon up to 23 eV.", "Up to 8 eV, the mean ε₂ of the transitions between bands has a local peak of 10 at 2.8 eV. It is already over 1 at 0.3 eV, the lowest energy that is looked at, so no onset is given.", "Between 0.5 and 5 eV, a small sphere of it in water absorbs with its most prominent peak at 2.28 eV, where its cross-section for each volume is 50 μm² per μm³ and ε is −4.1 + 4.6i for the polarisation that absorbs most. By 5 eV that cross-section has risen further, to 80. The sphere's plasmon needs ε₁ near −3.5 and a small ε₂."]}, "run_times": {"this_property": ["r²SCAN single point with independent-particle optics (8 atoms, 448 k-points, 112-point k-mesh for the optics, 115 bands, k·p interpolation between the k-points): 92 s on 4 vCPUs (AMD EPYC)."]}}